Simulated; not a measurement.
{"formula": "AgIn4Bi", "space_group": "C2/m", "property": "orbital make-up of the electronic states", "method": {"name": "r²SCAN, with Löwdin's projections of the states", "program": "our DFT code", "known_error": "In our tests on 61 crystals, our DFT code and VASP agreed within 0.05 eV on a centre and 1 point on a share nine times in ten, but another choice of orbitals often changes a share by 10 to 60% of itself, and typically moves a centre by 0.1 eV, or by 0.3 for an early metal's d and 0.7 for a metal's p."}, "notes": ["Our DFT code projects the states on free atoms' orbitals, made orthogonal by Löwdin's method, and our own script averages over energy, so counts and shares are approximate.", "A shell's centre is the mean energy of the middle 80% of its filled states, over all its element's atoms, and its marks are the means around their 10% and 90% points. Its count includes its share of the bonds, so a formally empty shell has one too.", "Energies are from the Fermi level, and states are counted down to −12 eV, or −17 for In 5s, In 5p, Bi 6s and Bi 6p. A shell may have gaps between its marks, so its centre is a mean and needn't be a level. Weight in a distant band can pull a mark far out, and the centre too.", "Densities of states are of both spins, and are converged to about 5%, except beside narrow peaks and in dips. Those at the Fermi level are averaged over about 0.1 eV, so beside a steep edge they take in its tail.", "The rest of the states lies in shells that aren't named, such as most elements' outer s, or in no orbital, as between the atoms. Most metals' empty p shells aren't projected on, so their neighbours' counts and shares take in part of that weight.", "These states are calculated without spin–orbit coupling, which would split Bi 6p and In 5p.", "The remaining notes are on the crystal's structure and ground state.", "The crystal's structure is within 0.1 Å of space group Immm."], "values": {"filled_shells": {"Ag 4d": {"electrons_per_atom": 9.8, "centre_eV": -5.5, "lower_mark_eV": -6.4, "upper_mark_eV": -4.4}, "In 5s": {"electrons_per_atom": 1.4, "centre_eV": -4.8, "lower_mark_eV": -7.8, "upper_mark_eV": -1.1}, "In 5p": {"electrons_per_atom": 1.8, "centre_eV": -3.43, "lower_mark_eV": null, "upper_mark_eV": -0.6}, "Bi 6s": {"electrons_per_atom": 1.8, "centre_eV": -10.62, "lower_mark_eV": -11.6, "upper_mark_eV": -4.9}, "Bi 6p": {"electrons_per_atom": 3.1, "centre_eV": -2.45, "lower_mark_eV": -6.2, "upper_mark_eV": -0.5}}, "states_at_the_fermi_level_per_eV_per_atom": 0.38, "mean_states_per_eV_per_atom_in_ranges_from_the_fermi_level": {"−1.5 to 0 eV": 0.44, "−0.3 to 0 eV": 0.37, "0 to 0.3 eV": 0.42, "0 to 1.5 eV": 0.43}, "shares_at_the_fermi_level_percent": {"In 5p": 46, "Bi 6p": 23, "In 5s": 21, "Ag 4d": 2, "Bi 6s": 2, "the rest": 6}, "states_at_the_fermi_level_per_eV_per_atom_of_its_element": {"Ag 4d": 0.046, "In 5s": 0.12, "In 5p": 0.26, "Bi 6s": 0.041, "Bi 6p": 0.51}}, "structure": {"cell": {"a": 15.895, "b": 7.297, "c": 5.878, "beta": 111.32}, "sites": [["Ag", "4i", -0.0009, 0, 0.2611], ["In", "4g", 0, 0.3125, 0], ["In", "4i", 0.1825, 0, 0.1835], ["In", "8j", 0.1141, 0.2887, 0.6127], ["Bi", "4i", 0.2763, 0, 0.7759]], "relaxed_in": "r²SCAN", "starting_structure": "a calculated one from the Alexandria database"}, "ground_state": {"method": "r²SCAN", "program": "our DFT code", "energy_above_hull_meV_per_atom": 109, "magnetic_order": "none"}, "notes_on_the_results": {"notes": ["Part of In 5p lies far down, among the s bands, which pull its lower mark down to −8.5 eV, so that isn't given as a value.", "Within 1.5 eV of the Fermi level the density of states, per eV and atom and averaged over about 0.1 eV, is highest (0.52) at −0.55 eV. Within 1.5 eV of the Fermi level it is lowest (0.37) at −0.25 eV."]}, "run_times": {"this_property": ["Our DFT code, r²SCAN single point with density of states (12 atoms, 252 k-points, 1,200-point k-mesh for the density of states): 97 s on 16 vCPUs (Intel Xeon)."]}}